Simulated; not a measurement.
{"material": "amorphous In₂Ti₂O₇ on Si", "family": "amorphous insulators on silicon, germanium and other cubic channels", "design": {"channel": "Si", "host": "Ti", "guest": "In", "share": 0.5, "nitrogen": 0}, "what": "one periodic stack of amorphous In₂Ti₂O₇ and Si(001), with two interfaces", "formula": "In22Ti22O93Si88", "method": "A stack is periodic, with two abrupt interfaces on Si(001), and has no native oxide, interlayer, hydrogen or fixed charge. The insulator has just enough extra anions to take the electrons of the faces' cut bonds. The insulator was melted and quenched between the faces by the learned potential PET-MAD, with every mass set to 25 u, under restraints that keep the channel whole, its back bonds free of anions, the anions apart and the film unpolarised. Then r²SCAN relaxed it for up to about eight steps at one k-point, with the channel's inner planes held, and lined up the two sides by the potentials at their atoms. The insulator's edges are medians over 6 cells of the glass alone, which PET-MAD quenched and r²SCAN relaxed. They are from PBE0 with 1/ε∞ of exact exchange, in one snapshot of PET-MAD's zero-point and 300 K vibrations. The channel's edges are HSE06's at r²SCAN's lattice, with the valence edge raised as spin–orbit coupling raises r²SCAN's. The code is our DFT code, but for the channel's lattice and spin–orbit shift and the glass's ε∞, which are VASP's.", "check_against_measurements": {"summary": "This method failed its check, against internal photoemission from one group on 12 channels and photoemission from seven groups on silicon. Between channels, a change in the insulator's conduction edge over the channel's valence edge was 0.68 eV off (root mean square), where 0.5 was allowed and predicting no change gives 0.70. A change of insulator was 0.69 eV off for electrons, against 0.64, and 0.87 for holes, against 0.92. Without silica, both were about twice as far off as predicting no change. Against internal photoemission, the conduction edges of insulators other than silica lay 0.5 eV too low on silicon, on average, and 0.5 eV too high on germanium. Barriers for holes were 0.7 eV too high on average, and Al₂O₃'s and HfO₂'s on silicon 0.9 to 2.3 eV too high. Nine of the alloy channels weren't compared, SiGe among them. The channel's gap, which the barrier for electrons subtracts, is unchecked, as are the density, the permittivity and the bonds.", "properties": {}}, "caveats": ["The potential feels no long-range field, and it sets where the ions near the interface end up, and so the interface's dipole. Melting eight pairs again in r²SCAN moved their mean barriers by up to 0.7 eV, and the standard errors leave that out.", "A stack has a gap if r²SCAN gives it over 0.3 eV at its one k-point. The others are averaged in, and the mean is unsound if they are the majority.", "By our own rule, a cell is partly crystallised if its cations' strongest Bragg peak is over half a perfect crystal's. Glassy ones have 0.15 to 0.4 of it, and some lie between.", "The hybrid's gaps of these glasses can miss those of real films by about 2 eV either way. Silica's is 9.9 eV against a measured 8.9 (Afanas'ev and Stesmans, 2000)."], "against_photoemission": "This very pair wasn't compared. In the check's TiO₂ on Si, the barrier for holes is 1.13 eV above one group's measured value. This design may miss by another amount.", "this_stack": {"electron_barrier_ev": null, "hole_barrier_ev": null, "r2scan_gap_at_one_k_point_ev": 0.025}, "mean_of_all_stacks": {"electron_barrier_ev": null, "hole_barrier_ev": null, "percent_with_a_gap": 40.0}, "partly_crystallised": false, "strongest_bragg_peak_of_the_cations": 0.249, "mean_atom_of_the_channel_faces": {"bonds_to_insulator_anions": 2.0, "bonds_to_insulator_cations": 0.0, "bonds_along_the_face": 0.0, "share_with_under_four_bonds": 0.0}, "largest_force_left_ev_angstrom": 0.09, "quench_ps": 14.4, "structure_from_learned_potential": {"lattice_angstrom": [[10.88, 0.0, 0.0], [0.0, 10.88, 0.0], [0.0, 0.0, 31.767]], "sites_fractional": [["Si", 0.9907, 0.0269, 0.434], ["Si", 0.2186, 0.2139, 0.4338], ["Si", 0.974, 0.4669, 0.4314], ["Si", 0.2781, 0.7688, 0.4287], ["Si", 0.4906, 0.9672, 0.4358], ["Si", 0.7682, 0.2624, 0.4261], ["Si", 0.5202, 0.5053, 0.4327], ["Si", 0.7329, 0.7101, 0.4252], ["Si", 0.1246, 0.3655, 0.3888], ["Si", 0.3741, 0.1144, 0.3919], ["Si", 0.1155, 0.8752, 0.3924], ["Si", 0.3803, 0.6197, 0.3873], ["Si", 0.6217, 0.3701, 0.3858], ["Si", 0.8754, 0.1273, 0.382], ["Si", 0.627, 0.8674, 0.3876], ["Si", 0.878, 0.6103, 0.3843], ["Si", 0.0026, 0.2517, 0.3415], ["Si", 0.246, 0.9958, 0.3458], ["Si", 0.0006, 0.7486, 0.3449], ["Si", 0.248, 0.4975, 0.3452], ["Si", 0.4943, 0.2428, 0.3451], ["Si", 0.747, 0.9967, 0.3434], ["Si", 0.4997, 0.748, 0.343], ["Si", 0.746, 0.4939, 0.3419], ["Si", 0.125, 0.125, 0.2997], ["Si", 0.375, 0.375, 0.2997], ["Si", 0.125, 0.625, 0.2997], ["Si", 0.375, 0.875, 0.2997], ["Si", 0.625, 0.125, 0.2997], ["Si", 0.875, 0.375, 0.2997], ["Si", 0.625, 0.625, 0.2997], ["Si", 0.875, 0.875, 0.2997], ["Si", 0.0, 0.0, 0.2569], ["Si", 0.25, 0.25, 0.2569], ["Si", 0.0, 0.5, 0.2569], ["Si", 0.25, 0.75, 0.2569], ["Si", 0.5, 0.0, 0.2569], ["Si", 0.75, 0.25, 0.2569], ["Si", 0.5, 0.5, 0.2569], ["Si", 0.75, 0.75, 0.2569], ["Si", 0.125, 0.375, 0.214], ["Si", 0.375, 0.125, 0.214], ["Si", 0.125, 0.875, 0.214], ["Si", 0.375, 0.625, 0.214], ["Si", 0.625, 0.375, 0.214], ["Si", 0.875, 0.125, 0.214], ["Si", 0.625, 0.875, 0.214], ["Si", 0.875, 0.625, 0.214], ["Si", 0.0, 0.25, 0.1712], ["Si", 0.25, 0.0, 0.1712], ["Si", 0.0, 0.75, 0.1712], ["Si", 0.25, 0.5, 0.1712], ["Si", 0.5, 0.25, 0.1712], ["Si", 0.75, 0.0, 0.1712], ["Si", 0.5, 0.75, 0.1712], ["Si", 0.75, 0.5, 0.1712], ["Si", 0.125, 0.125, 0.1284], ["Si", 0.375, 0.375, 0.1284], ["Si", 0.125, 0.625, 0.1284], ["Si", 0.375, 0.875, 0.1284], ["Si", 0.625, 0.125, 0.1284], ["Si", 0.875, 0.375, 0.1284], ["Si", 0.625, 0.625, 0.1284], ["Si", 0.875, 0.875, 0.1284], ["Si", 0.0019, 0.9957, 0.0868], ["Si", 0.2503, 0.2502, 0.0859], ["Si", 0.9964, 0.5032, 0.0853], ["Si", 0.2479, 0.7515, 0.0849], ["Si", 0.4976, 0.0041, 0.0837], ["Si", 0.7444, 0.2538, 0.0841], ["Si", 0.4999, 0.5, 0.0839], ["Si", 0.7485, 0.7531, 0.0857], ["Si", 0.1278, 0.3818, 0.0449], ["Si", 0.366, 0.1239, 0.0398], ["Si", 0.1202, 0.8701, 0.0409], ["Si", 0.3723, 0.6292, 0.0422], ["Si", 0.6221, 0.3763, 0.0371], ["Si", 0.8738, 0.1209, 0.047], ["Si", 0.6299, 0.8837, 0.0422], ["Si", 0.8679, 0.6243, 0.0422], ["Si", 0.0133, 0.2356, 0.0088], ["Si", 0.2102, 0.0217, 0.9975], ["Si", 0.9772, 0.7592, 0.9978], ["Si", 0.2622, 0.4895, 0.9985], ["Si", 0.4644, 0.2747, 0.9973], ["Si", 0.7821, 0.9837, 0.9987], ["Si", 0.5144, 0.7449, 0.0023], ["Si", 0.7217, 0.5335, 0.9949], ["O", 0.9539, 0.8585, 0.8055], ["In", 0.6198, 0.883, 0.7363], ["O", 0.6524, 0.4694, 0.6443], ["O", 0.8534, 0.7345, 0.5656], ["O", 0.9908, 0.9573, 0.6918], ["O", 0.4687, 0.0107, 0.5868], ["In", 0.6868, 0.3629, 0.7571], ["Ti", 0.0183, 0.0276, 0.6337], ["O", 0.7673, 0.571, 0.8565], ["O", 0.6124, 0.636, 0.9913], ["O", 0.7545, 0.5016, 0.7176], ["O", 0.1104, 0.4301, 0.7317], ["O", 0.7967, 0.7152, 0.6421], ["O", 0.6285, 0.6087, 0.439], ["Ti", 0.1405, 0.6176, 0.9066], ["O", 0.7616, 0.833, 0.8962], ["In", 0.4525, 0.7811, 0.6468], ["Ti", 0.0677, 0.8237, 0.8418], ["O", 0.4995, 0.2177, 0.9519], ["O", 0.031, 0.9546, 0.8852], ["O", 0.0022, 0.6772, 0.8682], ["In", 0.3616, 0.8754, 0.9146], ["Ti", 0.8034, 0.15, 0.597], ["O", 0.9705, 0.4646, 0.8927], ["O", 0.0034, 0.6955, 0.9518], ["O", 0.0634, 0.8435, 0.6294], ["O", 0.393, 0.6446, 0.7957], ["O", 0.2992, 0.409, 0.7974], ["O", 0.1606, 0.1039, 0.6353], ["O", 0.2851, 0.8648, 0.6656], ["O", 0.7341, 0.1404, 0.5445], ["O", 0.7594, 0.0521, 0.9549], ["O", 0.0175, 0.1274, 0.7569], ["O", 0.11, 0.133, 0.99], ["In", 0.854, 0.0053, 0.9009], ["O", 0.1293, 0.2645, 0.899], ["In", 0.8232, 0.3721, 0.6646], ["O", 0.744, 0.5357, 0.533], ["O", 0.2014, 0.9561, 0.8246], ["O", 0.2271, 0.9691, 0.9506], ["Ti", 0.739, 0.041, 0.4988], ["O", 0.4783, 0.4447, 0.4759], ["In", 0.5139, 0.8753, 0.5414], ["O", 0.2348, 0.5119, 0.868], ["Ti", 0.969, 0.3095, 0.9129], ["O", 0.9641, 0.4947, 0.6504], ["O", 0.7234, 0.9975, 0.6212], ["O", 0.3585, 0.7303, 0.591], ["In", 0.3755, 0.3497, 0.52], ["O", 0.893, 0.0065, 0.4732], ["O", 0.7803, 0.0359, 0.8382], ["O", 0.109, 0.7182, 0.5476], ["O", 0.5506, 0.448, 0.8085], ["O", 0.8983, 0.147, 0.6566], ["Ti", 0.7028, 0.6323, 0.6845], ["O", 0.3263, 0.4511, 0.6531], ["O", 0.759, 0.7527, 0.7221], ["In", 0.1348, 0.5767, 0.7728], ["In", 0.4898, 0.3453, 0.6584], ["In", 0.3468, 0.8288, 0.8029], ["O", 0.5591, 0.9877, 0.4825], ["O", 0.2028, 0.5452, 0.9559], ["In", 0.8267, 0.7396, 0.782], ["O", 0.3637, 0.3831, 0.9874], ["O", 0.7112, 0.1743, 0.4623], ["Ti", 0.7304, 0.6961, 0.5201], ["Ti", 0.9125, 0.4932, 0.8355], ["O", 0.2485, 0.4981, 0.5351], ["In", 0.1458, 0.5074, 0.6735], ["In", 0.963, 0.6509, 0.6109], ["Ti", 0.1468, 0.6047, 0.5066], ["O", 0.523, 0.3237, 0.7232], ["O", 0.4656, 0.8137, 0.9617], ["In", 0.6316, 0.8974, 0.8526], ["O", 0.9457, 0.3016, 0.9692], ["Ti", 0.8891, 0.0873, 0.7134], ["O", 0.7534, 0.0225, 0.7296], ["In", 0.6671, 0.4354, 0.5783], ["Ti", 0.2115, 0.3433, 0.8483], ["Ti", 0.3937, 0.5272, 0.8312], ["Ti", 0.5622, 0.0588, 0.6333], ["In", 0.3295, 0.5365, 0.5937], ["O", 0.0297, 0.5267, 0.4748], ["O", 0.1891, 0.9374, 0.7378], ["O", 0.3056, 0.1472, 0.7544], ["O", 0.7157, 0.8981, 0.5394], ["Ti", 0.3022, 0.0949, 0.5992], ["O", 0.7716, 0.5213, 0.9473], ["O", 0.1737, 0.7293, 0.8065], ["O", 0.3786, 0.8696, 0.4471], ["O", 0.2326, 0.695, 0.4706], ["Ti", 0.1691, 0.0712, 0.7797], ["O", 0.2361, 0.9492, 0.5733], ["In", 0.8427, 0.6676, 0.912], ["O", 0.4003, 0.1386, 0.6526], ["O", 0.7972, 0.7465, 0.4696], ["O", 0.8206, 0.3592, 0.8113], ["O", 0.1231, 0.6853, 0.7118], ["O", 0.6153, 0.2122, 0.7956], ["O", 0.4761, 0.4129, 0.5761], ["O", 0.1588, 0.6218, 0.6201], ["O", 0.218, 0.754, 0.8965], ["O", 0.167, 0.1887, 0.823], ["O", 0.4427, 0.9217, 0.7563], ["O", 0.5316, 0.9449, 0.6774], ["Ti", 0.7479, 0.8368, 0.5987], ["O", 0.8424, 0.2728, 0.7236], ["O", 0.817, 0.3209, 0.599], ["In", 0.4312, 0.2771, 0.7792], ["O", 0.5943, 0.7868, 0.6016], ["Ti", 0.1314, 0.8422, 0.6933], ["O", 0.3605, 0.0704, 0.895], ["O", 0.6275, 0.2115, 0.6351], ["O", 0.1064, 0.1175, 0.4465], ["O", 0.9397, 0.0576, 0.5843], ["O", 0.8688, 0.3642, 0.4443], ["O", 0.6578, 0.8071, 0.7969], ["Ti", 0.4763, 0.1943, 0.8955], ["In", 0.9895, 0.3164, 0.7658], ["In", 0.3574, 0.0177, 0.706], ["O", 0.4985, 0.5515, 0.8782], ["O", 0.8792, 0.8712, 0.9872], ["O", 0.6285, 0.3113, 0.8796], ["O", 0.4506, 0.8449, 0.8584], ["O", 0.8659, 0.2086, 0.8855], ["O", 0.5894, 0.088, 0.8726], ["O", 0.9354, 0.5867, 0.7875], ["O", 0.5648, 0.7119, 0.5179], ["In", 0.1742, 0.0771, 0.8849], ["O", 0.3118, 0.2174, 0.5659], ["O", 0.0649, 0.4118, 0.8174], ["Ti", 0.1938, 0.7987, 0.5899], ["Ti", 0.6269, 0.4688, 0.8603], ["Ti", 0.713, 0.1869, 0.8434], ["O", 0.544, 0.6781, 0.6897], ["O", 0.375, 0.2946, 0.8614], ["O", 0.2724, 0.2669, 0.476]]}, "structure_after_r2scan": {"lattice_angstrom": [[10.88, 0.0, 0.0], [0.0, 10.88, 0.0], [0.0, 0.0, 31.767]], "sites_fractional": [["Si", 0.9931, 0.0292, 0.4325], ["Si", 0.2202, 0.2167, 0.433], ["Si", 0.9746, 0.4701, 0.4308], ["Si", 0.279, 0.7713, 0.4271], ["Si", 0.4917, 0.9685, 0.4346], ["Si", 0.7704, 0.2656, 0.4246], ["Si", 0.5195, 0.5108, 0.4301], ["Si", 0.7328, 0.7135, 0.4242], ["Si", 0.1257, 0.3685, 0.3889], ["Si", 0.3756, 0.1168, 0.3918], ["Si", 0.1157, 0.8769, 0.3918], ["Si", 0.3792, 0.6226, 0.3857], ["Si", 0.622, 0.3719, 0.3852], ["Si", 0.8765, 0.1288, 0.3811], ["Si", 0.6282, 0.8704, 0.3868], ["Si", 0.879, 0.6129, 0.3841], ["Si", 0.0042, 0.2537, 0.3416], ["Si", 0.2473, 0.9974, 0.3458], ["Si", 0.0015, 0.7495, 0.3445], ["Si", 0.2481, 0.4981, 0.3445], ["Si", 0.4949, 0.2438, 0.3447], ["Si", 0.7481, 0.9984, 0.3428], ["Si", 0.5008, 0.7495, 0.3426], ["Si", 0.7473, 0.4954, 0.3419], ["Si", 0.125, 0.125, 0.2997], ["Si", 0.375, 0.375, 0.2997], ["Si", 0.125, 0.625, 0.2997], ["Si", 0.375, 0.875, 0.2997], ["Si", 0.625, 0.125, 0.2997], ["Si", 0.875, 0.375, 0.2997], ["Si", 0.625, 0.625, 0.2997], ["Si", 0.875, 0.875, 0.2997], ["Si", 0.0, 0.0, 0.2569], ["Si", 0.25, 0.25, 0.2569], ["Si", 0.0, 0.5, 0.2569], ["Si", 0.25, 0.75, 0.2569], ["Si", 0.5, 0.0, 0.2569], ["Si", 0.75, 0.25, 0.2569], ["Si", 0.5, 0.5, 0.2569], ["Si", 0.75, 0.75, 0.2569], ["Si", 0.125, 0.375, 0.214], ["Si", 0.375, 0.125, 0.214], ["Si", 0.125, 0.875, 0.214], ["Si", 0.375, 0.625, 0.214], ["Si", 0.625, 0.375, 0.214], ["Si", 0.875, 0.125, 0.214], ["Si", 0.625, 0.875, 0.214], ["Si", 0.875, 0.625, 0.214], ["Si", 0.0, 0.25, 0.1712], ["Si", 0.25, 0.0, 0.1712], ["Si", 0.0, 0.75, 0.1712], ["Si", 0.25, 0.5, 0.1712], ["Si", 0.5, 0.25, 0.1712], ["Si", 0.75, 0.0, 0.1712], ["Si", 0.5, 0.75, 0.1712], ["Si", 0.75, 0.5, 0.1712], ["Si", 0.125, 0.125, 0.1284], ["Si", 0.375, 0.375, 0.1284], ["Si", 0.125, 0.625, 0.1284], ["Si", 0.375, 0.875, 0.1284], ["Si", 0.625, 0.125, 0.1284], ["Si", 0.875, 0.375, 0.1284], ["Si", 0.625, 0.625, 0.1284], ["Si", 0.875, 0.875, 0.1284], ["Si", 0.0016, 0.9966, 0.0864], ["Si", 0.2505, 0.251, 0.0857], ["Si", 0.9968, 0.5036, 0.0851], ["Si", 0.2487, 0.7516, 0.0847], ["Si", 0.4982, 0.0043, 0.0835], ["Si", 0.7448, 0.2539, 0.084], ["Si", 0.501, 0.4999, 0.0839], ["Si", 0.7497, 0.753, 0.0855], ["Si", 0.1294, 0.384, 0.0442], ["Si", 0.3685, 0.127, 0.039], ["Si", 0.1234, 0.8732, 0.0402], ["Si", 0.3756, 0.6308, 0.0422], ["Si", 0.6243, 0.3785, 0.0364], ["Si", 0.8748, 0.1232, 0.046], ["Si", 0.6317, 0.8842, 0.0419], ["Si", 0.8695, 0.6254, 0.0412], ["Si", 0.016, 0.2378, 0.0084], ["Si", 0.2125, 0.0273, 0.9976], ["Si", 0.9801, 0.7628, 0.9982], ["Si", 0.2668, 0.4919, 0.9991], ["Si", 0.466, 0.2792, 0.9973], ["Si", 0.7837, 0.9841, 0.9987], ["Si", 0.5181, 0.7451, 0.0023], ["Si", 0.7233, 0.5356, 0.9943], ["O", 0.9702, 0.8706, 0.8044], ["In", 0.6308, 0.9014, 0.7365], ["O", 0.6606, 0.481, 0.6433], ["O", 0.8557, 0.7403, 0.5649], ["O", 0.0011, 0.9739, 0.691], ["O", 0.4744, 0.0227, 0.5866], ["In", 0.7015, 0.3743, 0.7576], ["Ti", 0.0259, 0.0415, 0.6323], ["O", 0.776, 0.5779, 0.8566], ["O", 0.6149, 0.6382, 0.988], ["O", 0.7611, 0.5153, 0.717], ["O", 0.1208, 0.4466, 0.7312], ["O", 0.8019, 0.7267, 0.6414], ["O", 0.6272, 0.614, 0.4374], ["Ti", 0.1465, 0.6267, 0.9083], ["O", 0.7739, 0.8357, 0.8951], ["In", 0.4563, 0.7948, 0.6466], ["Ti", 0.0784, 0.8341, 0.8426], ["O", 0.5048, 0.2244, 0.9513], ["O", 0.04, 0.9665, 0.8843], ["O", 0.0106, 0.6858, 0.8667], ["In", 0.3687, 0.883, 0.9154], ["Ti", 0.8089, 0.1617, 0.595], ["O", 0.9804, 0.4767, 0.893], ["O", 0.0106, 0.7007, 0.9514], ["O", 0.0694, 0.8591, 0.6284], ["O", 0.4138, 0.6635, 0.7955], ["O", 0.3117, 0.4288, 0.7979], ["O", 0.1664, 0.1209, 0.6348], ["O", 0.2928, 0.8827, 0.6652], ["O", 0.7396, 0.1458, 0.5431], ["O", 0.7593, 0.0527, 0.9543], ["O", 0.029, 0.1429, 0.7553], ["O", 0.1101, 0.1357, 0.9876], ["In", 0.8634, 0.0089, 0.903], ["O", 0.1389, 0.2768, 0.8987], ["In", 0.8325, 0.3858, 0.6629], ["O", 0.747, 0.5423, 0.5308], ["O", 0.2118, 0.9711, 0.8253], ["O", 0.2336, 0.9803, 0.9495], ["Ti", 0.7418, 0.0459, 0.4969], ["O", 0.4743, 0.4501, 0.4727], ["In", 0.5154, 0.8832, 0.5414], ["O", 0.2463, 0.5225, 0.8693], ["Ti", 0.9772, 0.3201, 0.9127], ["O", 0.9761, 0.5041, 0.6486], ["O", 0.7291, 0.0092, 0.619], ["O", 0.3634, 0.748, 0.5888], ["In", 0.3741, 0.3606, 0.5181], ["O", 0.8948, 0.0089, 0.4719], ["O", 0.7906, 0.0409, 0.8399], ["O", 0.1122, 0.7326, 0.5455], ["O", 0.5614, 0.4619, 0.8112], ["O", 0.9044, 0.1587, 0.6553], ["Ti", 0.7076, 0.6448, 0.6842], ["O", 0.3372, 0.4672, 0.6515], ["O", 0.7641, 0.7676, 0.7211], ["In", 0.1448, 0.5937, 0.7719], ["In", 0.4982, 0.36, 0.6616], ["In", 0.3579, 0.8457, 0.8034], ["O", 0.561, 0.9907, 0.4812], ["O", 0.2095, 0.5535, 0.9564], ["In", 0.8387, 0.757, 0.7805], ["O", 0.3656, 0.3862, 0.9847], ["O", 0.7123, 0.1774, 0.461], ["Ti", 0.7327, 0.7031, 0.5194], ["Ti", 0.9264, 0.5124, 0.8352], ["O", 0.2463, 0.5074, 0.5349], ["In", 0.1574, 0.5235, 0.6728], ["In", 0.9687, 0.6622, 0.611], ["Ti", 0.1455, 0.6121, 0.5058], ["O", 0.5334, 0.3357, 0.7258], ["O", 0.4694, 0.8166, 0.9618], ["In", 0.6416, 0.9041, 0.8539], ["O", 0.9512, 0.3058, 0.9681], ["Ti", 0.901, 0.1044, 0.7128], ["O", 0.7662, 0.0383, 0.7295], ["In", 0.6705, 0.4439, 0.5773], ["Ti", 0.2222, 0.3599, 0.8483], ["Ti", 0.4062, 0.5463, 0.8309], ["Ti", 0.5684, 0.0719, 0.6327], ["In", 0.3383, 0.5514, 0.5918], ["O", 0.0289, 0.532, 0.4743], ["O", 0.1994, 0.955, 0.7375], ["O", 0.3183, 0.1602, 0.7578], ["O", 0.7183, 0.9033, 0.5391], ["Ti", 0.3087, 0.1075, 0.5994], ["O", 0.7742, 0.5218, 0.9461], ["O", 0.1889, 0.743, 0.807], ["O", 0.3799, 0.8708, 0.4458], ["O", 0.2334, 0.696, 0.4688], ["Ti", 0.1779, 0.087, 0.7817], ["O", 0.2404, 0.9635, 0.5728], ["In", 0.8488, 0.6708, 0.9136], ["O", 0.4079, 0.1517, 0.6531], ["O", 0.7966, 0.7528, 0.4684], ["O", 0.8408, 0.3763, 0.8086], ["O", 0.1339, 0.7025, 0.7111], ["O", 0.6335, 0.2243, 0.7967], ["O", 0.4806, 0.4304, 0.5711], ["O", 0.1664, 0.6392, 0.6188], ["O", 0.2218, 0.7645, 0.8963], ["O", 0.1676, 0.2076, 0.8222], ["O", 0.4535, 0.9359, 0.7562], ["O", 0.5413, 0.9583, 0.6772], ["Ti", 0.7519, 0.8472, 0.5975], ["O", 0.8555, 0.2881, 0.7216], ["O", 0.8232, 0.3319, 0.5971], ["In", 0.4454, 0.2888, 0.7836], ["O", 0.5982, 0.7981, 0.6016], ["Ti", 0.1412, 0.8603, 0.6932], ["O", 0.3707, 0.0772, 0.893], ["O", 0.6335, 0.2242, 0.633], ["O", 0.1075, 0.1203, 0.445], ["O", 0.9473, 0.0703, 0.583], ["O", 0.8699, 0.3668, 0.4433], ["O", 0.6708, 0.8241, 0.7965], ["Ti", 0.4852, 0.2015, 0.8952], ["In", 0.0026, 0.332, 0.7657], ["In", 0.3671, 0.0356, 0.7073], ["O", 0.5051, 0.5633, 0.8802], ["O", 0.8808, 0.872, 0.985], ["O", 0.6352, 0.3188, 0.8796], ["O", 0.4602, 0.8539, 0.8591], ["O", 0.8745, 0.2184, 0.885], ["O", 0.6004, 0.0949, 0.8732], ["O", 0.9463, 0.6044, 0.7863], ["O", 0.5672, 0.7193, 0.5178], ["In", 0.1832, 0.089, 0.8888], ["O", 0.318, 0.2292, 0.5661], ["O", 0.0794, 0.4329, 0.8173], ["Ti", 0.1965, 0.8116, 0.588], ["Ti", 0.634, 0.4797, 0.8635], ["Ti", 0.725, 0.1926, 0.8454], ["O", 0.5485, 0.6855, 0.6876], ["O", 0.3862, 0.2961, 0.8569], ["O", 0.2723, 0.2689, 0.4759]]}, "definitions": "The barrier for holes is the channel's valence edge less the insulator's, and that for electrons is the insulator's conduction edge less the channel's. By our own rule, the glass's valence edge passes over one filled level for every 20 anions, which in oxides usually puts it 0.2 to 0.7 eV under the highest, and with nitrogen can put it further. Its conduction edge passes over up to as many empty levels that are spread over fewer than ten atoms.", "notes_on_the_results": {"why_null": "Most of this design's stacks have no gap, so charge can cross their interfaces and pin the line-up. The mean barriers are left null, as are those of each stack with no gap."}, "run_times": ["r²SCAN and HSE06 on the channel's crystal in our DFT code (8 atoms): 26 s on 16 vCPUs (Intel Xeon).", "melt, quench and vibrations of the glass with PET-MAD, 6 runs (110 atoms): 2,303 to 4,123 s each on 4 vCPUs (AMD EPYC).", "r²SCAN relaxation of the glass in our DFT code, 6 runs (110 atoms): 194 to 642 s each on 16 vCPUs (AMD EPYC).", "levels of the glass in our DFT code, once with HSE06 and twice with dielectric-dependent PBE0, 6 runs (110 atoms): 297 to 494 s each on 16 vCPUs (AMD EPYC).", "melt and quench of the insulator on the channel with PET-MAD, 10 runs (225 atoms): 686 to 1,303 s each on 16 vCPUs (AMD EPYC, Intel Xeon).", "r²SCAN relaxation of the stack in our DFT code, 10 runs (225 atoms): 194 to 489 s each on 16 vCPUs (AMD EPYC, Intel Xeon)."]}